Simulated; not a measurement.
{"formula": "Y2Ru2Sn", "space_group": "Immm", "property": "orbital make-up of the electronic states", "method": {"name": "r²SCAN, with Löwdin's projections of the states", "program": "our DFT code", "known_error": "In our tests on 61 crystals, our DFT code and VASP agreed within 0.05 eV on a centre and 1 point on a share nine times in ten, but another choice of orbitals often changes a share by 10 to 60% of itself, and typically moves a centre by 0.1 eV, or by 0.3 for an early metal's d and 0.7 for a metal's p."}, "notes": ["Our DFT code projects the states on free atoms' orbitals, made orthogonal by Löwdin's method, and our own script averages over energy, so counts and shares are approximate.", "A shell's centre is the mean energy of the middle 80% of its filled states, over all its element's atoms, and its marks are the means around their 10% and 90% points. Its count includes its share of the bonds, so a formally empty shell has one too.", "Energies are from the Fermi level, and states are counted down to −12 eV, or −17 for Y 4d, Sn 5s and Sn 5p. A shell may have gaps between its marks, so its centre is a mean and needn't be a level. Weight in a distant band can pull a mark far out, and the centre too.", "Densities of states are of both spins, and are converged to about 5%, except beside narrow peaks and in dips. Those at the Fermi level are averaged over about 0.1 eV, so beside a steep edge they take in its tail.", "The rest of the states lies in shells that aren't named, such as most elements' outer s, or in no orbital, as between the atoms. Most metals' empty p shells aren't projected on, so their neighbours' counts and shares take in part of that weight.", "The d shell of Y is wide enough to take in part of the neighbours' states, so its weight in the filled states and at the Fermi level can be too high.", "These states are calculated without spin–orbit coupling, which would split Sn 5p."], "values": {"filled_shells": {"Y 4d": {"electrons_per_atom": 2.0, "centre_eV": -2.08, "lower_mark_eV": -4.9, "upper_mark_eV": -0.4}, "Ru 4d": {"electrons_per_atom": 7.5, "centre_eV": -2.12, "lower_mark_eV": -3.6, "upper_mark_eV": -0.6}, "Sn 5s": {"electrons_per_atom": 1.3, "centre_eV": -8.11, "lower_mark_eV": -8.6, "upper_mark_eV": -4.5}, "Sn 5p": {"electrons_per_atom": 2.8, "centre_eV": -3.06, "lower_mark_eV": -4.5, "upper_mark_eV": -0.8}}, "states_at_the_fermi_level_per_eV_per_atom": 0.67, "mean_states_per_eV_per_atom_in_ranges_from_the_fermi_level": {"−1.5 to 0 eV": 1.01, "−0.3 to 0 eV": 0.8, "0 to 0.3 eV": 0.62, "0 to 1.5 eV": 0.75}, "shares_at_the_fermi_level_percent": {"Ru 4d": 46, "Y 4d": 30, "Sn 5p": 13, "Sn 5s": 1, "the rest": 10}, "states_at_the_fermi_level_per_eV_per_atom_of_its_element": {"Y 4d": 0.5, "Ru 4d": 0.78, "Sn 5s": 0.024, "Sn 5p": 0.44}}, "structure": {"cell": {"a": 4.367, "b": 5.761, "c": 8.534}, "sites": [["Y", "4i", 0, 0, 0.2913], ["Ru", "4g", 0, 0.2925, 0], ["Sn", "2b", 0, 0.5, 0.5]], "relaxed_in": "r²SCAN", "starting_structure": "a calculated one from the Alexandria database"}, "ground_state": {"method": "r²SCAN", "program": "our DFT code", "energy_above_hull_meV_per_atom": 46, "magnetic_order": "none"}, "notes_on_the_results": {"notes": ["Within 1.5 eV of the Fermi level the density of states, per eV and atom and averaged over about 0.1 eV, is highest (1.55) at −1.35 eV. Within 1.5 eV of the Fermi level it is lowest (0.60) at +0.15 eV."]}, "run_times": {"this_property": ["Our DFT code, r²SCAN single point with density of states (5 atoms, 10×10×10 k-mesh, 19×19×19 k-mesh for the density of states): 21 s on 16 vCPUs (AMD EPYC)."]}}